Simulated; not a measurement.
{"formula": "Tl2InI5", "space_group": "Cm", "property": "orbital make-up of the electronic states", "method": {"name": "r²SCAN+rVV10, with Löwdin's projections of the states", "program": "our DFT code", "known_error": "In our tests on 61 crystals, our DFT code and VASP agreed within 0.05 eV on a centre and 1 point on a share nine times in ten, but another choice of orbitals often changes a share by 10 to 60% of itself, and typically moves a centre by 0.1 eV, or by 0.3 for an early metal's d and 0.7 for a metal's p."}, "notes": ["Our DFT code projects the states on free atoms' orbitals, made orthogonal by Löwdin's method, and our own script averages over energy, so counts and shares are approximate.", "A shell's centre is the mean energy of the middle 80% of its filled states, over all its element's atoms, and its marks are the means around their 10% and 90% points. Its count includes its share of the bonds, so a formally empty shell has one too.", "Energies are from the valence-band top, and states are counted down to −17 eV. A shell may have gaps between its marks, so its centre is a mean and needn't be a level. Weight in a distant band can pull a mark far out, and the centre too.", "The shares of the highest filled and the lowest empty state are means over any states that are degenerate with them. Those within 0.3 eV can differ, since a flatter band nearby can outweigh that state.", "The rest of the states lies in shells that aren't named, such as most elements' outer s, or in no orbital, as between the atoms.", "These states are calculated without spin–orbit coupling, which would split I 5p, In 5p and Tl 6p.", "The remaining notes are on the crystal's structure and ground state.", "Without spin–orbit coupling, the gap in r²SCAN+rVV10 of a halide of Tl or Pb is typically about 10% too narrow.", "With spin–orbit coupling a gap in r²SCAN+rVV10 is usually too narrow, so it needn't be nearer the real one than the gap without."], "caution": "The crystal's structure or ground state is in some doubt; see the notes after the results.", "values": {"filled_shells": {"Tl 6s": {"electrons_per_atom": 2.0, "centre_eV": -4.12, "lower_mark_eV": -4.9, "upper_mark_eV": -0.9}, "Tl 6p": {"electrons_per_atom": 0.8, "centre_eV": null, "lower_mark_eV": null, "upper_mark_eV": -0.7}, "In 5s": {"electrons_per_atom": 1.1, "centre_eV": -5.66, "lower_mark_eV": -12.1, "upper_mark_eV": -4.1}, "In 5p": {"electrons_per_atom": 1.7, "centre_eV": null, "lower_mark_eV": null, "upper_mark_eV": -1.5}, "I 5p": {"electrons_per_atom": 5.2, "centre_eV": -1.33, "lower_mark_eV": -3.4, "upper_mark_eV": -0.3}}, "shares_within_0.3_eV_of_the_valence_band_top_percent": {"I 5p": 93, "Tl 6s": 5, "Tl 6p": 1, "the rest": 1}, "shares_within_0.3_eV_of_the_conduction_band_bottom_percent": {"I 5p": 47, "In 5s": 42, "In 5p": 3, "Tl 6p": 2, "the rest": 7}, "shares_of_the_highest_filled_state_percent": {"I 5p": 90, "Tl 6s": 8, "the rest": 1}, "shares_of_the_lowest_empty_state_percent": {"I 5p": 47, "In 5s": 43, "In 5p": 2, "the rest": 7}}, "structure": {"cell": {"a": 14.113, "b": 8.207, "c": 8.093, "beta": 129.04}, "sites": [["Tl", "2a", 0, 0, 0], ["Tl", "2a", 0.4499, 0, 0.4606], ["In", "2a", 0.2272, 0, 0.758], ["I", "2a", 0.4654, 0, 0.916], ["I", "4b", 0.1341, 0.2419, 0.4323], ["I", "4b", 0.2245, 0.2415, 1.0105]], "relaxed_in": "r²SCAN+rVV10", "starting_structure": "a calculated one from the Alexandria database"}, "ground_state": {"method": "r²SCAN+rVV10", "program": "our DFT code", "energy_above_hull_meV_per_atom": 92, "magnetic_order": "none"}, "notes_on_the_results": {"notes": ["Part of Tl 6p lies far down, among the s bands, which pull its lower mark down to −11.8 eV, and can pull its centre too, which comes out at −2.79 eV, so neither is given as a value.", "Part of In 5p lies far down, among the s bands, which pull its lower mark down to −11.8 eV, and can pull its centre too, which comes out at −4.99 eV, so neither is given as a value.", "The remaining notes are on the crystal's structure and ground state.", "The crystal's relaxation moved far from the starting structure."]}, "run_times": {"this_property": ["Our DFT code, r²SCAN+rVV10 single point with density of states (8 atoms, 4×4×4 k-mesh, 9×9×9 k-mesh for the density of states): 2.0 min on 16 vCPUs (Intel Xeon)."]}}